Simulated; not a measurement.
{"material": "amorphous Al₅₇Si₂₆B₁₇ oxide", "family": "silicate glasses and oxynitrides", "design": {"base": "Al", "second": "B", "second_percent": 17, "third": "Si", "third_percent": 26, "fourth": null, "fourth_percent": 0, "nitrogen": 0}, "nominal_atomic_percent": {"Al": 21.67, "B": 6.46, "O": 61.98, "Si": 9.89}, "method": "One cell of this glass, which learned potentials quenched from the melt and DFT then relaxed. One cell's values scatter about the glass's. Springs kept the hot anions from pairing. So fast a quench leaves more disorder than a real glass has, and the composition may really crystallise or unmix. VASP then calculated the cells in r²SCAN+rVV10 at one k-point, without spin. A cell counts as relaxed if no force is over 0.15 eV/Å. A learned potential proposes how the ions follow a strain or a field, and directions in which it slides are pinned. That can leave one cell's modulus a fifth too high. The moduli are Voigt's averages, an upper bound. Neighbours are counted within 1.32 times the cation's usual distance to its three nearest anions, and their means are over the cations. The mean bond length averages each kind of bond's median. The formation energy is from the elements' crystals and molecules, whose runs had their own cutoff and k-meshes, with no correction. The electrons' responses are plain r²SCAN's. The spectrum is of independent electrons on a finer mesh, with the empty bands raised by HSE06's shift. Tauc's line is fitted where α is 30,000 to 200,000 per cm, and no gap is given where it ends well below the cells' lowest transitions. The index is at 633 nm, from ε∞ in a finite field, with that spectrum's dispersion.", "check_against_measurements": {"summary": "Against measurements on dense films and bulk glasses of oxides and oxynitrides, this method's mean error, and its root-mean-square error in a change, were: density 1% low and 5% (45 cases); Young's modulus 18% low and 21% (29 cases); index 1% high and 3% (34 cases); dielectric constant κ 3% low and 37% (76 cases); Tauc gap 13% low and 23% (31 cases, and 1 with no value). Over amorphous materials of all sorts, they were 1% high and 2% for 50 bond lengths, and 1% high and 13% for 53 coordination numbers. No formation energy or thermal conductivity was compared.", "properties": {"density": {"bar": "met", "least_change_taken_as_resolved": "12%"}, "Young's modulus": {"bar": "missed, with an error in a change of 21% (23% among films), against a bar of 11% and 64% for predicting no change", "least_change_taken_as_resolved": "26%"}, "refractive index": {"bar": "missed, with an error in a change of 4.1% among films, against a bar of 3.5% and 19% for predicting no change", "least_change_taken_as_resolved": "7%"}, "dielectric constant κ": {"bar": "missed, with an error in a change of 37% (45% among films), against a bar of 15% and 90% for predicting no change", "least_change_taken_as_resolved": "57%"}, "Tauc gap": {"bar": "missed, with an error in a change of 23%, against a bar of 9% and 39% for predicting no change", "least_change_taken_as_resolved": "26%"}, "mean bond length": {"bar": "missed, with an error in a change of 2.7% among films, against a bar of 2% and 22% for predicting no change", "least_change_taken_as_resolved": "4%"}, "mean coordination number": {"bar": "missed, with an error in a change of 13% (15% among films), against a bar of 10% and 69% for predicting no change", "least_change_taken_as_resolved": "17%"}}}, "atoms_in_the_cell": {"Al": 21, "B": 7, "O": 62, "Si": 10}, "density_g_per_cm3": 2.594, "youngs_modulus_gpa": 91.811, "mean_coordination": 4.132, "mean_bond_length_angstrom": 1.699, "formation_energy_ev_per_atom": -2.99, "static_dielectric_constant": 5.731, "refractive_index": 1.564, "tauc_gap_ev": 6.164, "bulk_modulus_gpa": 72.6, "shear_modulus_gpa": 35.607, "electronic_dielectric_constant": 2.416, "hse06_gap_between_levels_at_gamma_ev": 5.954, "failures": [], "structure_from_the_learned_potential": {"cubic_cell_side_angstrom": 10.718, "positions_angstrom": {"Al": [[7.452, 4.425, 9.998], [0.793, 4.459, 2.697], [9.442, 2.885, 6.524], [7.851, 0.198, 7.42], [4.053, 8.127, 4.837], [2.281, 7.087, 2.781], [0.914, 3.329, 10.639], [2.459, 5.445, 5.337], [8.452, 5.449, 2.299], [4.626, 5.984, 9.22], [2.293, 1.714, 1.873], [8.798, 3.683, 4.122], [7.629, 8.489, 6.109], [2.187, 7.821, 7.342], [6.768, 2.556, 8.082], [6.926, 8.435, 9.16], [0.079, 9.876, 2.695], [2.815, 9.817, 2.55], [6.619, 3.506, 2.268], [1.866, 5.769, 10.466], [0.547, 1.48, 4.029]], "B": [[3.29, 7.971, 0.492], [5.849, 10.205, 5.527], [0.33, 7.823, 9.537], [5.034, 1.201, 1.599], [4.528, 8.356, 8.915], [8.8, 1.422, 2.297], [4.778, 4.712, 0.432]], "O": [[10.405, 7.194, 10.56], [1.45, 0.224, 2.275], [1.16, 2.767, 2.821], [9.131, 0.547, 9.263], [5.279, 3.086, 7.452], [2.953, 7.119, 5.848], [10.556, 3.137, 7.752], [8.548, 4.302, 5.852], [10.047, 2.693, 10.586], [8.335, 1.074, 1.038], [5.66, 8.793, 5.424], [9.159, 8.72, 5.288], [4.924, 0.48, 5.454], [7.566, 2.654, 9.737], [5.41, 0.875, 0.293], [5.103, 4.278, 1.612], [0.99, 4.795, 0.985], [3.606, 8.642, 7.954], [3.596, 5.102, 10.532], [9.851, 0.806, 2.869], [2.377, 2.697, 7.705], [8.199, 2.48, 2.92], [3.941, 5.327, 7.805], [1.432, 7.168, 8.997], [6.36, 0.806, 8.472], [0.297, 10.39, 4.596], [9.852, 4.733, 3.139], [5.816, 1.961, 2.336], [7.345, 4.664, 3.451], [1.304, 4.487, 9.286], [9.828, 9.311, 1.366], [1.101, 0.633, 8.774], [3.725, 4.275, 5.43], [3.814, 0.764, 2.129], [2.381, 7.022, 0.963], [0.838, 8.635, 6.61], [7.697, 9.179, 7.811], [9.867, 10.561, 7.04], [5.788, 4.983, 10.136], [3.27, 9.719, 4.364], [5.65, 7.343, 8.589], [7.947, 8.133, 10.462], [3.508, 9.127, 1.072], [3.74, 0.804, 9.012], [2.337, 1.472, 4.548], [8.084, 1.941, 7.083], [7.887, 6.839, 6.613], [5.39, 9.441, 9.471], [6.03, 5.158, 6.138], [10.07, 2.534, 4.932], [1.76, 5.608, 3.652], [3.931, 7.56, 10.043], [2.216, 2.31, 0.288], [7.613, 4.633, 8.222], [7.165, 10.433, 5.807], [2.661, 0.224, 6.739], [10.626, 9.055, 9.142], [1.384, 8.572, 2.879], [8.748, 7.058, 1.964], [7.865, 4.461, 0.956], [3.891, 7.38, 3.317], [1.322, 5.008, 6.6]], "Si": [[9.198, 7.991, 0.756], [8.809, 1.742, 10.383], [7.52, 5.315, 6.696], [10.455, 9.477, 5.814], [1.257, 3.891, 7.745], [5.172, 0.357, 9.527], [3.272, 0.403, 5.252], [2.492, 1.128, 8.064], [10.462, 10.545, 8.593], [4.697, 4.394, 6.694]]}}, "structure_relaxed_by_dft": {"cubic_cell_side_angstrom": 10.702, "positions_angstrom": {"Al": [[7.434, 4.427, 9.983], [0.79, 4.457, 2.7], [9.425, 2.878, 6.518], [7.861, 0.2, 7.424], [4.054, 8.121, 4.823], [2.277, 7.081, 2.774], [0.919, 3.327, 10.641], [2.448, 5.434, 5.329], [8.442, 5.446, 2.305], [4.607, 5.965, 9.201], [2.299, 1.716, 1.88], [8.783, 3.682, 4.124], [7.61, 8.492, 6.093], [2.192, 7.81, 7.321], [6.749, 2.543, 8.074], [6.926, 8.4, 9.136], [0.084, 9.865, 2.683], [2.82, 9.806, 2.547], [6.607, 3.511, 2.271], [1.84, 5.774, 10.446], [0.54, 1.478, 4.022]], "B": [[3.279, 7.967, 0.479], [5.841, 10.214, 5.526], [0.332, 7.803, 9.506], [5.043, 1.192, 1.608], [4.529, 8.336, 8.892], [8.785, 1.42, 2.296], [4.749, 4.689, 0.429]], "O": [[10.393, 7.163, 10.528], [1.455, 0.228, 2.268], [1.151, 2.765, 2.81], [9.105, 0.544, 9.237], [5.26, 3.07, 7.448], [2.952, 7.105, 5.825], [10.541, 3.105, 7.749], [8.531, 4.295, 5.849], [10.045, 2.669, 10.587], [8.314, 1.066, 1.036], [5.647, 8.795, 5.416], [9.141, 8.714, 5.264], [4.911, 0.504, 5.451], [7.559, 2.657, 9.724], [5.414, 0.856, 0.304], [5.078, 4.262, 1.614], [0.974, 4.796, 0.99], [3.606, 8.632, 7.933], [3.566, 5.092, 10.519], [9.837, 0.799, 2.864], [2.385, 2.697, 7.715], [8.192, 2.487, 2.915], [3.909, 5.312, 7.787], [1.443, 7.155, 8.97], [6.358, 0.798, 8.468], [0.307, 10.38, 4.587], [9.839, 4.729, 3.145], [5.833, 1.956, 2.336], [7.328, 4.671, 3.454], [1.282, 4.483, 9.28], [9.844, 9.306, 1.332], [1.102, 0.63, 8.781], [3.704, 4.251, 5.415], [3.819, 0.764, 2.142], [2.365, 7.021, 0.956], [0.841, 8.616, 6.59], [7.699, 9.163, 7.801], [9.856, 10.547, 7.024], [5.762, 4.953, 10.111], [3.266, 9.711, 4.361], [5.65, 7.311, 8.566], [7.942, 8.107, 10.443], [3.485, 9.133, 1.048], [3.737, 0.782, 9.014], [2.325, 1.481, 4.54], [8.069, 1.943, 7.078], [7.866, 6.838, 6.579], [5.4, 9.412, 9.459], [6.009, 5.142, 6.137], [10.053, 2.531, 4.928], [1.764, 5.603, 3.646], [3.932, 7.541, 10.023], [2.244, 2.332, 0.299], [7.605, 4.647, 8.218], [7.157, 10.435, 5.811], [2.647, 0.227, 6.736], [10.603, 9.035, 9.124], [1.378, 8.561, 2.882], [8.772, 7.048, 1.966], [7.842, 4.471, 0.958], [3.892, 7.399, 3.287], [1.309, 4.988, 6.585]], "Si": [[9.201, 7.977, 0.747], [8.793, 1.735, 10.367], [7.503, 5.313, 6.687], [10.441, 9.461, 5.797], [1.249, 3.879, 7.743], [5.173, 0.341, 9.521], [3.261, 0.415, 5.249], [2.491, 1.124, 8.068], [10.448, 10.524, 8.58], [4.674, 4.375, 6.684]]}}, "run_times": ["melt and quench on the learned potential PET-MAD-S 1.6 (with VASP's single points, to correct its pressure), 4 runs (97 to 100 atoms): 5,065 to 5,860 s each on 4 vCPUs (AMD EPYC).", "r²SCAN+rVV10 relaxation in VASP, 6 runs (97 to 100 atoms): 258 to 508 s each on 16 vCPUs (AMD EPYC, Intel Xeon).", "r²SCAN response to a field in VASP, 4 runs (97 to 100 atoms): 470 to 639 s each on 16 vCPUs (AMD EPYC, Intel Xeon).", "r²SCAN+rVV10 force constants in VASP, 4 runs (97 to 100 atoms): 321 to 713 s each on 16 vCPUs (AMD EPYC, Intel Xeon).", "r²SCAN+rVV10 elastic constants in VASP, 6 runs (97 to 100 atoms): 513 to 1,744 s each on 16 vCPUs (AMD EPYC, Intel Xeon).", "HSE06 levels in VASP, 4 runs (97 to 100 atoms): 80 to 131 s each on 16 vCPUs (Intel Xeon).", "r²SCAN optical spectrum in VASP, 4 runs (97 to 100 atoms): 368 to 590 s each on 16 vCPUs (AMD EPYC).", "melt and quench on the learned potential PET-MAD-S 1.6, 2 runs (100 atoms): 4,096 to 7,008 s each on 4 vCPUs (AMD EPYC)."]}